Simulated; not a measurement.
{"formula": "OsAl2", "space_group": "I4/mmm", "property": "relaxed structure and ground state", "method": {"name": "AM05", "program": "VASP 6.6.1", "in_general": "The crystal is relaxed with density functional theory in VASP, a plane-wave PAW code, using AM05, a GGA functional, with spin. DFT starts from a learned potential's guess (PET-MAD or PET-OMat) where that lies near the starting structure, and from the starting structure too where the guess goes far. A few collinear magnetic orders are tried wherever a moment survives, and the relaxation keeps the starting symmetry unless such an order lowers it. All this is at 0 K, for perfectly ordered crystals, without zero-point energy, spin–orbit coupling, a Hubbard U or long-range dispersion forces. VASP gives the energies, forces and stresses, and our own optimiser moves the atoms and the cell, with the stress corrected for the finite cutoff."}, "structure": {"cell": {"a": 3.149, "c": 8.306}, "sites": [["Os", "2a", 0, 0, 0], ["Al", "4e", 0, 0, 0.3385]], "relaxed_in": "AM05", "starting_structure": "a calculated one from the Materials Project", "before_relaxation": {"space_group": "I4/mmm", "cell": {"a": 3.155, "c": 8.303}, "sites": [["Os", "2a", 0, 0, 0], ["Al", "4e", 0, 0, 0.3387]]}}, "values": {"volume_Å3_per_atom": 13.73, "density_g_per_cm3": 9.85, "formation_energy_eV_per_atom": -0.52, "band_gap_eV": 0.26, "least_direct_gap_eV": 1.23, "magnetic_order": "none"}, "notes_on_the_results": {"notes": ["Relaxed OsAl₂: space group I4/mmm, 3 atoms in the primitive cell, 13.73 Å³ per atom, 9.85 g/cm³", "Neighbours: Os has 10 Al (8 at 2.60 and 2 at 2.81 Å) and 4 Os at 3.15 Å. Al has 5 Os (4 at 2.60 and 1 at 2.81 Å) and 5 Al (4 at 2.67 and 1 at 2.68 Å).", "Formation energy: −0.520 eV per atom, from hcp Os (space group P6_3/mmc) and fcc Al (space group Fm-3m).", "Magnetism: no moments survive from a start with parallel spins.", "Band gap (AM05): 0.26 eV, indirect, from a point near k = (0.22, 0.22, 0) to a point near k = (0.32, 0.31, 1). The least direct gap is 1.23 eV, at a point near k = (0.5, 0.37, 0.5). Here k is in the reciprocal axes of the conventional cell."]}, "run_times": {"this_calculation": ["VASP, AM05 single point, 2 runs (3 atoms): 10 s (128 k-points, spin-polarised, light settings) and 15 s (512 k-points) on 16 vCPUs.", "The learned potential PET-OMat, finite-difference Hessian to precondition DFT's relaxation (3 atoms): 9 s on 4 vCPUs (AMD EPYC).", "VASP, AM05 relaxation (3 atoms, 200 k-points, 4 steps): 21 s on 16 vCPUs (Intel Xeon).", "VASP, AM05 single point with band energies (3 atoms, 512 k-points, bands at 384 k-points): 32 s on 16 vCPUs (AMD EPYC).", "Together these used 21 vCPU-minutes."]}}